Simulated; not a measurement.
{"formula": "C16H12I2N4", "space_group": "P2_1/c", "property": "spin–orbit splittings at the band edges", "method": {"name": "r²SCAN with spin–orbit coupling", "program": "dft", "known_error": "In our tests on 11 semiconductors with no atom heavier than tellurium, r²SCAN's split-off energies were typically 5% under the measured ones (in Carrier and Wei, arXiv:cond-mat/0403409), while its gaps are usually too narrow, and its spin splittings have had only one test against measurement (Sakano et al., arXiv:1205.3005)."}, "notes": ["The bands, and so the gap, were made self-consistent with spin–orbit coupling, with no atom moved.", "The crystal has an inversion, which with time reversal keeps every level twofold, so no band's spins are split.", "Coordinates of k are in the reciprocal axes of the conventional cell."], "caution": "The crystal's structure or ground state is in some doubt; see the notes after the results.", "values": {"r²SCAN_gap_without_the_coupling_eV": 1.47, "r²SCAN_gap_with_the_coupling_eV": 1.42, "valence_top_at": "near k = (0.42, 0, −0.5)", "conduction_bottom_at": "near k = (0, 0, 0.17)", "valence_spin_splitting_meV": 0, "valence_spin_splitting_coefficient_α_eV_Å": 0, "conduction_spin_splitting_meV": 0, "conduction_spin_splitting_coefficient_α_eV_Å": 0}, "structure": {"cell": {"a": 10.03, "b": 9.406, "c": 8.608, "beta": 103.38}, "sites": [["C", "4e", 0.0084, 0.1143, 0.1043], ["C", "4e", 0.0693, 0.0045, 0.8781], ["C", "4e", 0.0778, 0.1192, 0.982], ["C", "4e", 0.2615, 0.5955, 0.8163], ["C", "4e", 0.3162, 0.6184, 0.6846], ["C", "4e", 0.3814, 0.1122, 0.3782], ["C", "4e", 0.4083, 0.519, 0.6503], ["C", "4e", 0.4412, 0.0998, 0.2491], ["H", "4e", 0.0173, 0.2032, 0.1862], ["H", "4e", 0.1383, 0.2125, 0.9699], ["H", "4e", 0.1891, 0.6707, 0.8464], ["H", "4e", 0.2884, 0.7111, 0.6094], ["H", "4e", 0.4062, 0.2023, 0.4588], ["H", "4e", 0.5132, 0.178, 0.2262], ["N", "4e", 0.2935, 0.0168, 0.4125], ["N", "4e", 0.465, 0.5497, 0.5187], ["I", "4e", 0.173, 0.0113, 0.6912]], "relaxed_in": "r²SCAN+rVV10", "starting_structure": "a measured one from the Crystallography Open Database"}, "ground_state": {"method": "r²SCAN+rVV10", "program": "dft", "energy_above_hull_meV_per_atom": 347, "magnetic_order": "none"}, "notes_on_the_results": {"notes": ["Without the coupling, neither edge is a threefold level that lies clear of the other bands, so no split-off energy is given.", "The remaining notes are on the crystal's structure and ground state.", "Its volume ends 9% smaller than in the measured structure from which it began. The calculation leaves out thermal and zero-point expansion.", "In our tests on crystals of molecules, so narrow a gap in r²SCAN+rVV10 was typically 25 to 40% narrower than HSE06's, which may itself be too narrow."]}, "run_times": {"this_property": ["r²SCAN single point, 2 runs (68 atoms): 14 s (12 k-points) and 41 s (60 k-points) on 16 vCPUs (Intel Xeon).", "r²SCAN single point with band energies, 3 runs (68 atoms, 12 k-points): from 17 s (bands at 20 k-points) to 37 s (bands at 61 k-points) on 16 vCPUs (Intel Xeon), summing to 81 s.", "r²SCAN+SOC single point with band energies (68 atoms, 12 k-points, with a search for the band edges over many further k-points): 65 s on 16 vCPUs (Intel Xeon).", "Together these used 54 vCPU-minutes."]}}